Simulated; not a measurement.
{"formula": "ThCl4", "space_group": "I4_1/a", "property": "spin–orbit splittings at the band edges", "method": {"name": "r²SCAN with spin–orbit coupling", "program": "dft", "known_error": "In our tests on 11 semiconductors with no atom heavier than tellurium, r²SCAN's split-off energies were typically 5% under the measured ones (in Carrier and Wei, arXiv:cond-mat/0403409), while its gaps are usually too narrow, and its spin splittings have had only one test against measurement (Sakano et al., arXiv:1205.3005)."}, "notes": ["The bands, and so the gap, were made self-consistent with spin–orbit coupling, with no atom moved.", "The crystal has an inversion, which with time reversal keeps every level twofold, so no band's spins are split.", "Coordinates of k are in the reciprocal axes of the conventional cell.", "The remaining notes are on the crystal's structure and ground state.", "The gap of a halide in r²SCAN+rVV10 is typically 25 to 35% too narrow, by our tests."], "structure": {"origin_choice": 2, "cell": {"a": 6.379, "c": 12.963}, "sites": [["Th", "4a", 0, 0.25, 0.125], ["Cl", "16f", 0.1624, 0.0266, 0.2981]], "relaxed_in": "r²SCAN+rVV10", "starting_structure": "a calculated one from the Materials Project"}, "values": {"r²SCAN_gap_without_the_coupling_eV": 4.17, "r²SCAN_gap_with_the_coupling_eV": 4.09, "valence_top_at": "Γ", "conduction_bottom_at": "near k = (0.17, 0.46, 0.04)", "valence_spin_splitting_meV": 0, "valence_spin_splitting_coefficient_α_eV_Å": 0, "conduction_spin_splitting_meV": 0, "conduction_spin_splitting_coefficient_α_eV_Å": 0}, "ground_state": {"method": "r²SCAN+rVV10", "program": "dft", "energy_above_hull_meV_per_atom": 0, "magnetic_order": "none"}, "notes_on_the_results": {"notes": ["Without the coupling, neither edge is a threefold level that lies clear of the other bands, so no split-off energy is given."]}, "run_times": {"this_property": ["r²SCAN single point, 2 runs (10 atoms): 8 s (32 k-points) and 11 s (128 k-points) on 4 vCPUs (AMD EPYC).", "r²SCAN single point with band energies, 2 runs (10 atoms, 32 k-points): 10 s (bands at 13 k-points) and 11 s (bands at 50 k-points) on 4 vCPUs (AMD EPYC).", "r²SCAN+SOC single point with band energies (10 atoms, 32 k-points, with a search for the band edges over many further k-points): 7 s on 16 vCPUs (AMD EPYC).", "Together these used 4.5 vCPU-minutes."]}}